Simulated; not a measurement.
{"formula": "RuP2", "space_group": "Pnnm", "property": "lattice thermal conductivity", "of": {"temperature_K": 300}, "method": {"name": "the phonons' Boltzmann equation with three-phonon, four-phonon and isotope scattering, and wave-like tunnelling between branches, on forces from r²SCAN", "program": "The DFT code, phono3py 4.13 and FourPhonon 1.3, with our own scripts for the force constants", "known_error": "In our test of r²SCAN near 300 K on 44 crystals that are bonded in three dimensions, it lay typically 13% above single crystals' measured values and 50% above polycrystals', and one in ten was off by a factor of 2."}, "notes": ["The conductivity is a mean over directions, for the perfect lattice as it is at 0 K, whether or not that survives to this temperature.", "The force constants were fitted to the forces in 156 randomly displaced supercells, with Born charges found by perturbation theory with r²SCAN.", "The strongest bonds set the cubic forces' share, which says little of a loosely held atom.", "The carriers' medians are weighted by the heat that each mode carries, and that of the free path needn't be the product of the other two. These medians follow whichever modes still carry the heat, so more scattering can raise them.", "Branches are counted from the lowest at each wavevector.", "The phonons' mesh has 2,079 wavevectors, and a listed mode's share of the heat is that of all its equivalent wavevectors together. The modes nearest Γ also stand for the longer waves that the mesh misses, so their shares, and those of the lowest frequencies, depend on the mesh.", "The grains' walls are taken to scatter every phonon. The values by axis within one grain have the bulk crystal's tunnelling.", "Wavevectors q are in the reciprocal axes of the conventional cell."], "values": {"conductivity_W_per_m_K": 40, "conductivity_by_axis_W_per_m_K": {"a": 40, "b": 40, "c": 41}, "isotopically_pure_conductivity_W_per_m_K": 44, "conductivity_in_100_nm_grains_W_per_m_K": 21, "conductivity_by_axis_within_one_100_nm_grain_W_per_m_K": {"a": 19, "b": 21, "c": 23}, "frequency_below_which_heat_is_carried_in_100_nm_grains_cm-1": {"50%": 161, "90%": 314}, "percent_of_heat_by_the_lowest_three_branches_in_100_nm_grains": 62, "lattice_thermal_diffusivity_mm2_per_s": 17, "isochoric_heat_capacity_MJ_per_m3_K": 2.35, "heat_carriers": {"median_free_path_nm": 82, "median_speed_km_per_s": 4.2, "median_lifetime_ps": 17, "percent_of_heat_capacity_that_carries_half_the_heat": 2.2}, "frequency_below_which_heat_is_carried_cm-1": {"50%": 120, "90%": 267}, "percent_of_heat_by_frequency_cm-1": {"0 to 50": 18, "50 to 100": 22, "100 to 150": 24, "150 to 200": 16, "200 to 250": 8, "250 to 300": 5, "300 to 350": 4, "over 350": 3}, "percent_of_heat_by_branch": {"1": 30, "2": 22, "3": 24, "4": 5, "5": 5, "6": 3, "7 to 18": 11}, "modes_that_carry_the_most_heat": [{"branch": 3, "at": "q = (0, 0, 1/21)", "equivalent_wavevectors": 2, "frequency_cm-1": 40, "speed_km_per_s": 7.3, "lifetime_ps": 190, "percent_of_heat": 1.9}, {"branch": 3, "at": "q = (1/11, 0, 0)", "equivalent_wavevectors": 2, "frequency_cm-1": 48, "speed_km_per_s": 8.0, "lifetime_ps": 140, "percent_of_heat": 1.9}, {"branch": 1, "at": "q = (1/11, 1/9, 1/21)", "equivalent_wavevectors": 8, "frequency_cm-1": 45, "speed_km_per_s": 4.4, "lifetime_ps": 130, "percent_of_heat": 1.6}, {"branch": 1, "at": "q = (0, 0, 1/21)", "equivalent_wavevectors": 2, "frequency_cm-1": 22, "speed_km_per_s": 3.9, "lifetime_ps": 530, "percent_of_heat": 1.6}, {"branch": 2, "at": "q = (1/11, 1/9, 0)", "equivalent_wavevectors": 4, "frequency_cm-1": 45, "speed_km_per_s": 5.0, "lifetime_ps": 150, "percent_of_heat": 1.4}, {"branch": 1, "at": "q = (1/11, 0, 1/21)", "equivalent_wavevectors": 4, "frequency_cm-1": 36, "speed_km_per_s": 4.4, "lifetime_ps": 200, "percent_of_heat": 1.4}, {"branch": 1, "at": "q = (0, 1/9, 0)", "equivalent_wavevectors": 2, "frequency_cm-1": 26, "speed_km_per_s": 4.1, "lifetime_ps": 360, "percent_of_heat": 1.4}, {"branch": 3, "at": "q = (0, 1/9, 1/21)", "equivalent_wavevectors": 4, "frequency_cm-1": 63, "speed_km_per_s": 7.7, "lifetime_ps": 60, "percent_of_heat": 1.3}], "heat_capacity_weighted_anharmonic_linewidth_percent_of_frequency": 0.37, "cubic_forces_at_classical_thermal_displacements_percent_of_harmonic": 11, "four_phonon_percent_of_heat_carrying_phonons_scattering": 2, "tunnelling_percent_of_conductivity": 0}, "structure": {"cell": {"a": 5.116, "b": 5.902, "c": 2.896}, "sites": [["Ru", "2a", 0, 0, 0], ["P", "4g", 0.1628, 0.3736, 0]], "relaxed_in": "r²SCAN", "starting_structure": "a measured one from the Crystallography Open Database"}, "ground_state": {"method": "r²SCAN", "program": "dft", "energy_above_hull_meV_per_atom": 0, "magnetic_order": "none"}, "notes_on_the_results": {"notes": ["The conductivity would be 2% higher without four-phonon scattering, and 2% lower in the relaxation-time approximation.", "Our own correction for the longest sound waves, which phono3py's mesh samples poorly, gives 9% of the conductivity.", "By the fitted force constants, the lowest optical mode at Γ is 195 cm⁻¹, moving the atoms mostly along c, with 95% of its kinetic energy on Ru; and the lowest mode of the waves that double the cell, at q = (0, 1/2, 0), is 116 cm⁻¹, moving the atoms mostly along c, with 63% of its kinetic energy on Ru and 37% on P.", "A separate calculation of its harmonic spectrum, by frozen waves, found no imaginary mode at its own wavevectors.", "The remaining notes are on the crystal's structure and ground state.", "At its size, the gap in r²SCAN is typically 20 to 40% too narrow, by our tests, and can be under half the real one."]}, "run_times": {"this_property": ["Drawing of randomly displaced supercells: 1 s on 4 vCPUs (AMD EPYC).", "r²SCAN single point, 8 runs (30 atoms): from 8 s (24 k-points) to 15 s (40 k-points) on 16 vCPUs (AMD EPYC), summing to 84 s.", "r²SCAN single point, 152 runs: from 8 s (18 atoms, 24 k-points) to 34 s (30 atoms, 18 k-points) on 4 vCPUs (AMD EPYC), summing to 40 min.", "r²SCAN DFPT permittivity and Born charges with their ground state (6 atoms, 270 k-points, further k-points of its own for the field's response): 14 s on 16 vCPUs (AMD EPYC).", "phono3py and FourPhonon, phonon Boltzmann transport with three-phonon scattering and randomly sampled four-phonon processes, after a fit of force constants to given forces (6 atoms, 2,079 three-phonon q-points): 5.7 min on 16 vCPUs (Intel Xeon).", "Together these used 4.6 vCPU-hours."]}}